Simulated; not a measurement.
{"material": "amorphous Al₁O₁.₂₉N₀.₁₄ on GaSb", "family": "amorphous insulators on silicon, germanium and other cubic channels", "design": {"channel": "GaSb", "host": "Al", "guest": null, "share": 0.3, "nitrogen": 0.1}, "what": "one periodic stack of amorphous Al₁O₁.₂₉N₀.₁₄ and GaSb(001), with two interfaces", "formula": "Al78Ga48N12O111Sb40", "method": "A stack is periodic, with two abrupt interfaces on GaSb(001), and has no native oxide, interlayer, hydrogen or fixed charge. Both of the channel's faces end in Ga. The insulator has just enough extra anions to take the electrons of the faces' cut bonds. The insulator was melted and quenched between the faces by the learned potential PET-MAD, with every mass set to 25 u, under restraints that keep the channel whole, its back bonds free of anions, the anions apart and the film unpolarised. Then r²SCAN relaxed it for up to about eight steps at one k-point, with the channel's inner planes held, and lined up the two sides by the potentials at their atoms. The insulator's edges are medians over 6 cells of the glass alone, which PET-MAD quenched and r²SCAN relaxed. They are from PBE0 with 1/ε∞ of exact exchange, in one snapshot of PET-MAD's zero-point and 300 K vibrations. The channel's edges are HSE06's at r²SCAN's lattice, with the valence edge raised as spin–orbit coupling raises r²SCAN's. The code is our DFT code, but for the channel's lattice and spin–orbit shift and the glass's ε∞, which are VASP's.", "check_against_measurements": {"summary": "This method failed its check, against internal photoemission from one group on 12 channels and photoemission from seven groups on silicon. Between channels, a change in the insulator's conduction edge over the channel's valence edge was 0.68 eV off (root mean square), where 0.5 was allowed and predicting no change gives 0.70. A change of insulator was 0.69 eV off for electrons, against 0.64, and 0.87 for holes, against 0.92. Without silica, both were about twice as far off as predicting no change. Against internal photoemission, the conduction edges of insulators other than silica lay 0.5 eV too low on silicon, on average, and 0.5 eV too high on germanium. Barriers for holes were 0.7 eV too high on average, and Al₂O₃'s and HfO₂'s on silicon 0.9 to 2.3 eV too high. Nine of the alloy channels weren't compared, SiGe among them. The channel's gap, which the barrier for electrons subtracts, is unchecked, as are the density, the permittivity and the bonds.", "properties": {}}, "caveats": ["The potential feels no long-range field, and it sets where the ions near the interface end up, and so the interface's dipole. Melting eight pairs again in r²SCAN moved their mean barriers by up to 0.7 eV, and the standard errors leave that out.", "A stack has a gap if r²SCAN gives it over 0.3 eV at its one k-point. The others are averaged in, and the mean is unsound if they are the majority.", "By our own rule, a cell is partly crystallised if its cations' strongest Bragg peak is over half a perfect crystal's. Glassy ones have 0.15 to 0.4 of it, and some lie between.", "The hybrid's gaps of these glasses can miss those of real films by about 2 eV either way. Silica's is 9.9 eV against a measured 8.9 (Afanas'ev and Stesmans, 2000)."], "against_photoemission": "This very pair wasn't compared. In the check's Al₂O₃ on GaSb, the insulator's conduction edge over the channel's valence edge is within 0.1 eV of one group's measured value, and the barrier for holes is 1.14 eV above what follows from that group's gap of the insulator. Nitrogen moves the valence edge, and this design may miss by another amount.", "this_stack": {"electron_barrier_ev": 2.176, "hole_barrier_ev": 3.788, "r2scan_gap_at_one_k_point_ev": 0.933}, "mean_of_all_stacks": {"electron_barrier_ev": 2.209, "hole_barrier_ev": 3.754, "percent_with_a_gap": 100.0}, "partly_crystallised": false, "strongest_bragg_peak_of_the_cations": 0.235, "mean_atom_of_the_channel_faces": {"bonds_to_insulator_anions": 1.938, "bonds_to_insulator_cations": 0.375, "bonds_along_the_face": 0.0, "share_with_under_four_bonds": 0.125}, "largest_force_left_ev_angstrom": 0.102, "quench_ps": 13.8, "structure_from_learned_potential": {"lattice_angstrom": [[12.272, 0.0, 0.0], [0.0, 12.272, 0.0], [0.0, 0.0, 32.645]], "sites_fractional": [["Ga", 0.0359, 0.0286, 0.4524], ["Ga", 0.1883, 0.2279, 0.4784], ["Ga", 0.0303, 0.5762, 0.4725], ["Ga", 0.2261, 0.7498, 0.4848], ["Ga", 0.4682, 0.986, 0.4526], ["Ga", 0.7676, 0.2665, 0.4673], ["Ga", 0.5207, 0.5291, 0.4886], ["Ga", 0.7392, 0.7251, 0.4779], ["Sb", 0.1165, 0.3915, 0.4296], ["Sb", 0.3606, 0.1512, 0.424], ["Sb", 0.1412, 0.8685, 0.4206], ["Sb", 0.3722, 0.6305, 0.4354], ["Sb", 0.621, 0.3888, 0.4302], ["Sb", 0.8751, 0.132, 0.4178], ["Sb", 0.6297, 0.8675, 0.4245], ["Sb", 0.8733, 0.6362, 0.4231], ["Ga", 0.0066, 0.2609, 0.3761], ["Ga", 0.2566, 0.0085, 0.3761], ["Ga", 0.0022, 0.7568, 0.3758], ["Ga", 0.2552, 0.5014, 0.381], ["Ga", 0.5023, 0.2579, 0.3785], ["Ga", 0.748, 0.9981, 0.3756], ["Ga", 0.4969, 0.745, 0.379], ["Ga", 0.7487, 0.5005, 0.3781], ["Sb", 0.125, 0.125, 0.3289], ["Sb", 0.375, 0.375, 0.3289], ["Sb", 0.125, 0.625, 0.3289], ["Sb", 0.375, 0.875, 0.3289], ["Sb", 0.625, 0.125, 0.3289], ["Sb", 0.875, 0.375, 0.3289], ["Sb", 0.625, 0.625, 0.3289], ["Sb", 0.875, 0.875, 0.3289], ["Ga", 0.0, 0.0, 0.2819], ["Ga", 0.25, 0.25, 0.2819], ["Ga", 0.0, 0.5, 0.2819], ["Ga", 0.25, 0.75, 0.2819], ["Ga", 0.5, 0.0, 0.2819], ["Ga", 0.75, 0.25, 0.2819], ["Ga", 0.5, 0.5, 0.2819], ["Ga", 0.75, 0.75, 0.2819], ["Sb", 0.125, 0.375, 0.235], ["Sb", 0.375, 0.125, 0.235], ["Sb", 0.125, 0.875, 0.235], ["Sb", 0.375, 0.625, 0.235], ["Sb", 0.625, 0.375, 0.235], ["Sb", 0.875, 0.125, 0.235], ["Sb", 0.625, 0.875, 0.235], ["Sb", 0.875, 0.625, 0.235], ["Ga", 0.0, 0.25, 0.188], ["Ga", 0.25, 0.0, 0.188], ["Ga", 0.0, 0.75, 0.188], ["Ga", 0.25, 0.5, 0.188], ["Ga", 0.5, 0.25, 0.188], ["Ga", 0.75, 0.0, 0.188], ["Ga", 0.5, 0.75, 0.188], ["Ga", 0.75, 0.5, 0.188], ["Sb", 0.125, 0.125, 0.141], ["Sb", 0.375, 0.375, 0.141], ["Sb", 0.125, 0.625, 0.141], ["Sb", 0.375, 0.875, 0.141], ["Sb", 0.625, 0.125, 0.141], ["Sb", 0.875, 0.375, 0.141], ["Sb", 0.625, 0.625, 0.141], ["Sb", 0.875, 0.875, 0.141], ["Ga", 0.0065, 0.9956, 0.0936], ["Ga", 0.2521, 0.2536, 0.0933], ["Ga", 0.0053, 0.4966, 0.0947], ["Ga", 0.25, 0.7565, 0.0917], ["Ga", 0.5002, 0.9993, 0.0939], ["Ga", 0.7559, 0.2416, 0.0947], ["Ga", 0.5053, 0.4933, 0.096], ["Ga", 0.7489, 0.7513, 0.0933], ["Sb", 0.1425, 0.3922, 0.0464], ["Sb", 0.3639, 0.1138, 0.0457], ["Sb", 0.1223, 0.882, 0.0403], ["Sb", 0.4002, 0.6364, 0.0519], ["Sb", 0.6387, 0.373, 0.049], ["Sb", 0.8958, 0.1309, 0.0471], ["Sb", 0.6447, 0.8979, 0.0473], ["Sb", 0.8761, 0.6147, 0.048], ["Ga", 0.0326, 0.2474, 0.0004], ["Ga", 0.2128, 0.0389, 0.9894], ["Ga", 0.9861, 0.745, 0.9977], ["Ga", 0.2363, 0.5707, 0.0079], ["Ga", 0.4945, 0.2497, 0.011], ["Ga", 0.8041, 0.9916, 0.9973], ["Ga", 0.5376, 0.754, 0.0055], ["Ga", 0.8255, 0.4339, 0.0026], ["Al", 0.0212, 0.2087, 0.6], ["O", 0.3218, 0.8014, 0.5317], ["O", 0.7047, 0.5695, 0.8936], ["O", 0.549, 0.0435, 0.7978], ["O", 0.0056, 0.167, 0.7756], ["Al", 0.8667, 0.4686, 0.7715], ["Al", 0.397, 0.3011, 0.5413], ["O", 0.7164, 0.0127, 0.868], ["O", 0.493, 0.4355, 0.63], ["O", 0.2993, 0.9847, 0.9439], ["Al", 0.9548, 0.6773, 0.8133], ["O", 0.9116, 0.9482, 0.8806], ["O", 0.1745, 0.9158, 0.8658], ["O", 0.6493, 0.6134, 0.5009], ["N", 0.6321, 0.0475, 0.7156], ["Al", 0.6504, 0.3309, 0.8433], ["N", 0.8077, 0.016, 0.7797], ["Al", 0.6126, 0.783, 0.7747], ["Al", 0.1136, 0.3208, 0.8605], ["O", 0.4567, 0.4366, 0.5397], ["Al", 0.4823, 0.3839, 0.7613], ["N", 0.1324, 0.1582, 0.9713], ["N", 0.9457, 0.3611, 0.9755], ["Al", 0.4058, 0.5306, 0.9241], ["O", 0.1731, 0.5118, 0.7372], ["Al", 0.1818, 0.6535, 0.9327], ["Al", 0.9822, 0.4542, 0.6381], ["O", 0.7258, 0.8324, 0.9087], ["O", 0.9225, 0.6077, 0.8586], ["Al", 0.9714, 0.6534, 0.9056], ["Al", 0.8297, 0.262, 0.6633], ["Al", 0.1776, 0.4017, 0.5569], ["O", 0.7375, 0.7948, 0.7427], ["O", 0.2393, 0.327, 0.8342], ["Al", 0.2008, 0.9857, 0.8138], ["O", 0.0601, 0.5813, 0.6149], ["Al", 0.6594, 0.523, 0.7802], ["Al", 0.3846, 0.7213, 0.5691], ["Al", 0.2946, 0.001, 0.692], ["O", 0.0755, 0.5635, 0.9226], ["Al", 0.4839, 0.524, 0.5824], ["Al", 0.8434, 0.3305, 0.9276], ["Al", 0.8819, 0.2818, 0.8354], ["O", 0.2556, 0.3132, 0.5247], ["O", 0.9962, 0.3611, 0.8395], ["Al", 0.7319, 0.4314, 0.6032], ["O", 0.8841, 0.2035, 0.9156], ["O", 0.8836, 0.1389, 0.8424], ["N", 0.0943, 0.6919, 0.5026], ["Al", 0.0961, 0.393, 0.7201], ["O", 0.4249, 0.7996, 0.975], ["Al", 0.3694, 0.9401, 0.5215], ["O", 0.3125, 0.8532, 0.6938], ["N", 0.914, 0.5586, 0.6727], ["O", 0.9099, 0.7633, 0.6759], ["Al", 0.9268, 0.4055, 0.5461], ["O", 0.7742, 0.0338, 0.9436], ["Al", 0.3837, 0.7321, 0.8744], ["O", 0.2413, 0.4172, 0.6059], ["N", 0.089, 0.1185, 0.4926], ["O", 0.6549, 0.1009, 0.5701], ["O", 0.0567, 0.2394, 0.7097], ["O", 0.5444, 0.985, 0.9395], ["Al", 0.9274, 0.2627, 0.747], ["Al", 0.6074, 0.707, 0.6503], ["Al", 0.5245, 0.5265, 0.6749], ["O", 0.9609, 0.4025, 0.7369], ["O", 0.2215, 0.1234, 0.7939], ["O", 0.2395, 0.643, 0.6613], ["Al", 0.8715, 0.847, 0.5623], ["O", 0.989, 0.0913, 0.6412], ["O", 0.3492, 0.6012, 0.5946], ["Al", 0.4341, 0.3004, 0.6372], ["Al", 0.5246, 0.9891, 0.7475], ["Al", 0.6523, 0.1848, 0.6119], ["Al", 0.7772, 0.51, 0.6863], ["O", 0.7306, 0.3732, 0.9576], ["O", 0.5092, 0.9882, 0.512], ["Al", 0.6649, 0.8919, 0.6173], ["O", 0.7072, 0.1603, 0.5022], ["Al", 0.7776, 0.7635, 0.953], ["Al", 0.4281, 0.9096, 0.9438], ["O", 0.6261, 0.7594, 0.5985], ["O", 0.3744, 0.816, 0.6116], ["O", 0.1102, 0.4199, 0.6673], ["O", 0.4929, 0.2873, 0.9563], ["O", 0.649, 0.6997, 0.9661], ["Al", 0.2075, 0.6583, 0.8346], ["O", 0.3225, 0.0431, 0.8483], ["O", 0.7088, 0.2967, 0.5844], ["O", 0.5285, 0.4666, 0.7227], ["Al", 0.8595, 0.0256, 0.6383], ["Al", 0.2097, 0.6344, 0.7151], ["O", 0.7514, 0.3854, 0.6577], ["O", 0.305, 0.0369, 0.6395], ["Al", 0.6046, 0.6174, 0.924], ["O", 0.1634, 0.2115, 0.6349], ["O", 0.3342, 0.9321, 0.4707], ["N", 0.3784, 0.4663, 0.7901], ["O", 0.4739, 0.6455, 0.9], ["O", 0.6938, 0.8456, 0.8161], ["Al", 0.0455, 0.6287, 0.5523], ["O", 0.7508, 0.4977, 0.7387], ["Al", 0.3538, 0.7386, 0.6588], ["O", 0.8337, 0.2012, 0.713], ["O", 0.5895, 0.4097, 0.803], ["O", 0.3375, 0.3149, 0.675], ["Al", 0.7951, 0.8403, 0.6938], ["O", 0.3645, 0.2397, 0.5925], ["Al", 0.7821, 0.2021, 0.5476], ["O", 0.5777, 0.326, 0.8905], ["Al", 0.4184, 0.6136, 0.7821], ["O", 0.885, 0.7999, 0.8289], ["O", 0.6475, 0.1986, 0.8241], ["O", 0.7686, 0.1461, 0.6402], ["Al", 0.2141, 0.5626, 0.6113], ["Al", 0.5367, 0.0731, 0.6759], ["O", 0.9596, 0.9374, 0.5362], ["Al", 0.9634, 0.6859, 0.7213], ["O", 0.6661, 0.5801, 0.6654], ["Al", 0.8555, 0.0793, 0.8935], ["O", 0.8404, 0.3182, 0.5176], ["O", 0.3967, 0.8638, 0.8921], ["O", 0.1787, 0.3234, 0.7582], ["Al", 0.9449, 0.0581, 0.8023], ["O", 0.7643, 0.7628, 0.5338], ["Al", 0.5987, 0.379, 0.9403], ["O", 0.5365, 0.9766, 0.6301], ["O", 0.4227, 0.0419, 0.7098], ["O", 0.3289, 0.6741, 0.7441], ["Al", 0.2733, 0.1785, 0.8438], ["O", 0.1398, 0.1779, 0.8716], ["Al", 0.5793, 0.1121, 0.524], ["Al", 0.5106, 0.1804, 0.8044], ["O", 0.8387, 0.3203, 0.786], ["Al", 0.8226, 0.86, 0.7807], ["O", 0.6442, 0.5347, 0.5828], ["N", 0.4756, 0.6641, 0.667], ["O", 0.0472, 0.7692, 0.8983], ["O", 0.3178, 0.2075, 0.9089], ["Al", 0.2187, 0.3393, 0.6493], ["N", 0.8046, 0.9228, 0.6046], ["O", 0.7792, 0.3548, 0.8651], ["O", 0.3882, 0.4216, 0.8901], ["Al", 0.3671, 0.3904, 0.8381], ["O", 0.141, 0.6829, 0.9845], ["O", 0.3421, 0.0171, 0.5664], ["Al", 0.2576, 0.1252, 0.5963], ["Al", 0.7868, 0.8693, 0.8606], ["Al", 0.8134, 0.5093, 0.8669], ["O", 0.9661, 0.5276, 0.5235], ["O", 0.5341, 0.5046, 0.9487], ["N", 0.0493, 0.9524, 0.8067], ["O", 0.1815, 0.5252, 0.8245], ["O", 0.0935, 0.7312, 0.814], ["Al", 0.6675, 0.9692, 0.9178], ["O", 0.9369, 0.602, 0.7676], ["O", 0.8426, 0.977, 0.6908], ["Al", 0.4003, 0.9572, 0.6111], ["Al", 0.2247, 0.4453, 0.783], ["Al", 0.9475, 0.6708, 0.6345], ["O", 0.7766, 0.5224, 0.8131], ["Al", 0.6491, 0.6694, 0.5543], ["O", 0.1241, 0.3487, 0.9148], ["Al", 0.438, 0.2788, 0.9024], ["Al", 0.1433, 0.181, 0.7544], ["O", 0.4253, 0.2479, 0.8434], ["O", 0.5002, 0.6534, 0.5509], ["O", 0.9494, 0.3027, 0.6373], ["Al", 0.3501, 0.8202, 0.7472], ["O", 0.8981, 0.4564, 0.9094], ["O", 0.1697, 0.5447, 0.5557], ["O", 0.5401, 0.1996, 0.6457], ["O", 0.2901, 0.5623, 0.9524], ["Al", 0.1798, 0.2131, 0.9232], ["O", 0.9144, 0.1534, 0.565], ["O", 0.1776, 0.073, 0.7099], ["O", 0.6737, 0.8256, 0.667], ["O", 0.2356, 0.8814, 0.7742], ["O", 0.2506, 0.6848, 0.887], ["O", 0.8716, 0.4599, 0.5927], ["Al", 0.0874, 0.8328, 0.7708], ["Al", 0.0235, 0.4361, 0.9342], ["Al", 0.0203, 0.0647, 0.5392], ["O", 0.9437, 0.81, 0.7544], ["O", 0.3549, 0.6911, 0.8233], ["O", 0.5682, 0.639, 0.7827], ["Al", 0.289, 0.9624, 0.8896], ["Al", 0.6902, 0.0576, 0.8153], ["O", 0.1226, 0.1116, 0.5747], ["O", 0.8495, 0.8482, 0.9881], ["O", 0.4697, 0.2461, 0.7614], ["O", 0.4843, 0.213, 0.5191], ["O", 0.0484, 0.3388, 0.5662], ["Al", 0.0897, 0.1392, 0.6741], ["N", 0.4889, 0.8491, 0.7594], ["Al", 0.0335, 0.8774, 0.8605], ["O", 0.9486, 0.7261, 0.5827], ["O", 0.8917, 0.6784, 0.9491], ["O", 0.1059, 0.7274, 0.727], ["Al", 0.7727, 0.0669, 0.7255]]}, "structure_after_r2scan": {"lattice_angstrom": [[12.272, 0.0, 0.0], [0.0, 12.272, 0.0], [0.0, 0.0, 32.645]], "sites_fractional": [["Ga", 0.0289, 0.0241, 0.4501], ["Ga", 0.1835, 0.2232, 0.4763], ["Ga", 0.0233, 0.5672, 0.4688], ["Ga", 0.2179, 0.7429, 0.4806], ["Ga", 0.4633, 0.9837, 0.4504], ["Ga", 0.7599, 0.2631, 0.4649], ["Ga", 0.5128, 0.5234, 0.4866], ["Ga", 0.7311, 0.7217, 0.475], ["Sb", 0.1129, 0.3874, 0.4284], ["Sb", 0.359, 0.151, 0.423], ["Sb", 0.1376, 0.867, 0.4191], ["Sb", 0.3686, 0.6258, 0.4347], ["Sb", 0.6173, 0.3882, 0.4287], ["Sb", 0.8692, 0.1296, 0.4166], ["Sb", 0.6242, 0.8652, 0.4238], ["Sb", 0.8683, 0.635, 0.4211], ["Ga", 0.0037, 0.258, 0.3755], ["Ga", 0.2556, 0.0074, 0.3755], ["Ga", 0.9998, 0.7546, 0.3748], ["Ga", 0.2535, 0.4985, 0.3806], ["Ga", 0.5018, 0.2576, 0.3775], ["Ga", 0.744, 0.9943, 0.3751], ["Ga", 0.4932, 0.7411, 0.3787], ["Ga", 0.7465, 0.4989, 0.3772], ["Sb", 0.125, 0.125, 0.3289], ["Sb", 0.375, 0.375, 0.3289], ["Sb", 0.125, 0.625, 0.3289], ["Sb", 0.375, 0.875, 0.3289], ["Sb", 0.625, 0.125, 0.3289], ["Sb", 0.875, 0.375, 0.3289], ["Sb", 0.625, 0.625, 0.3289], ["Sb", 0.875, 0.875, 0.3289], ["Ga", 0.0, 0.0, 0.2819], ["Ga", 0.25, 0.25, 0.2819], ["Ga", 0.0, 0.5, 0.2819], ["Ga", 0.25, 0.75, 0.2819], ["Ga", 0.5, 0.0, 0.2819], ["Ga", 0.75, 0.25, 0.2819], ["Ga", 0.5, 0.5, 0.2819], ["Ga", 0.75, 0.75, 0.2819], ["Sb", 0.125, 0.375, 0.235], ["Sb", 0.375, 0.125, 0.235], ["Sb", 0.125, 0.875, 0.235], ["Sb", 0.375, 0.625, 0.235], ["Sb", 0.625, 0.375, 0.235], ["Sb", 0.875, 0.125, 0.235], ["Sb", 0.625, 0.875, 0.235], ["Sb", 0.875, 0.625, 0.235], ["Ga", 0.0, 0.25, 0.188], ["Ga", 0.25, 0.0, 0.188], ["Ga", 0.0, 0.75, 0.188], ["Ga", 0.25, 0.5, 0.188], ["Ga", 0.5, 0.25, 0.188], ["Ga", 0.75, 0.0, 0.188], ["Ga", 0.5, 0.75, 0.188], ["Ga", 0.75, 0.5, 0.188], ["Sb", 0.125, 0.125, 0.141], ["Sb", 0.375, 0.375, 0.141], ["Sb", 0.125, 0.625, 0.141], ["Sb", 0.375, 0.875, 0.141], ["Sb", 0.625, 0.125, 0.141], ["Sb", 0.875, 0.375, 0.141], ["Sb", 0.625, 0.625, 0.141], ["Sb", 0.875, 0.875, 0.141], ["Ga", 0.007, 0.9926, 0.0926], ["Ga", 0.2544, 0.2503, 0.0933], ["Ga", 0.006, 0.4948, 0.0943], ["Ga", 0.2502, 0.7557, 0.0913], ["Ga", 0.5013, 0.9979, 0.0931], ["Ga", 0.7569, 0.2387, 0.0942], ["Ga", 0.5058, 0.4929, 0.0957], ["Ga", 0.7513, 0.7477, 0.0925], ["Sb", 0.1384, 0.3824, 0.0458], ["Sb", 0.3597, 0.1066, 0.044], ["Sb", 0.1198, 0.8748, 0.0381], ["Sb", 0.397, 0.6319, 0.0505], ["Sb", 0.635, 0.3664, 0.0476], ["Sb", 0.891, 0.1223, 0.0451], ["Sb", 0.6413, 0.8893, 0.0454], ["Sb", 0.8721, 0.6045, 0.0462], ["Ga", 0.0279, 0.2376, 0.9989], ["Ga", 0.2084, 0.0303, 0.9871], ["Ga", 0.98, 0.7348, 0.9963], ["Ga", 0.2338, 0.5575, 0.0082], ["Ga", 0.4884, 0.2436, 0.0092], ["Ga", 0.7962, 0.9824, 0.9946], ["Ga", 0.5331, 0.7457, 0.0029], ["Ga", 0.8166, 0.4216, 0.0015], ["Al", 0.0124, 0.2029, 0.597], ["O", 0.3127, 0.7961, 0.5274], ["O", 0.6965, 0.5552, 0.8912], ["O", 0.5391, 0.0326, 0.794], ["O", 0.9946, 0.1558, 0.7722], ["Al", 0.8572, 0.4593, 0.7685], ["Al", 0.3892, 0.2963, 0.5385], ["O", 0.7048, 0.0014, 0.8646], ["O", 0.4839, 0.4276, 0.6257], ["O", 0.2908, 0.9721, 0.9408], ["Al", 0.9461, 0.6639, 0.8116], ["O", 0.9004, 0.9401, 0.8749], ["O", 0.1641, 0.9059, 0.862], ["O", 0.6398, 0.6106, 0.4971], ["N", 0.6226, 0.0391, 0.7117], ["Al", 0.6407, 0.3194, 0.8401], ["N", 0.7967, 0.0043, 0.7764], ["Al", 0.6019, 0.7719, 0.7717], ["Al", 0.1038, 0.3116, 0.8579], ["O", 0.4499, 0.4321, 0.5359], ["Al", 0.4727, 0.374, 0.7577], ["N", 0.1258, 0.1478, 0.9688], ["N", 0.9387, 0.3517, 0.9742], ["Al", 0.4021, 0.515, 0.9224], ["O", 0.1654, 0.5018, 0.7345], ["Al", 0.1811, 0.63, 0.9329], ["Al", 0.9731, 0.4474, 0.6361], ["O", 0.72, 0.8212, 0.9056], ["O", 0.915, 0.5937, 0.8567], ["Al", 0.9645, 0.6451, 0.9031], ["Al", 0.8215, 0.2543, 0.6605], ["Al", 0.1675, 0.3964, 0.5538], ["O", 0.7263, 0.7837, 0.739], ["O", 0.2305, 0.3173, 0.8318], ["Al", 0.1903, 0.9762, 0.8106], ["O", 0.0505, 0.5731, 0.6132], ["Al", 0.6514, 0.5144, 0.779], ["Al", 0.3738, 0.7149, 0.5651], ["Al", 0.2846, 0.9914, 0.6889], ["O", 0.0673, 0.5536, 0.9202], ["Al", 0.4748, 0.5197, 0.5794], ["Al", 0.84, 0.3153, 0.9275], ["Al", 0.8719, 0.2723, 0.8317], ["O", 0.2484, 0.3098, 0.5219], ["O", 0.9878, 0.3494, 0.835], ["Al", 0.7232, 0.4268, 0.6006], ["O", 0.8802, 0.1905, 0.9129], ["O", 0.8703, 0.1298, 0.8388], ["N", 0.0852, 0.6856, 0.4979], ["Al", 0.0868, 0.3841, 0.7178], ["O", 0.4204, 0.7854, 0.9712], ["Al", 0.3604, 0.9352, 0.5181], ["O", 0.3035, 0.8434, 0.6901], ["N", 0.9036, 0.552, 0.6703], ["O", 0.9014, 0.7555, 0.6718], ["Al", 0.9175, 0.4005, 0.5433], ["O", 0.7658, 0.0233, 0.9402], ["Al", 0.3738, 0.7175, 0.8728], ["O", 0.2302, 0.4106, 0.6029], ["N", 0.083, 0.1152, 0.4895], ["O", 0.6471, 0.0986, 0.5667], ["O", 0.0475, 0.2305, 0.7069], ["O", 0.5352, 0.9726, 0.9357], ["Al", 0.9184, 0.2532, 0.7438], ["Al", 0.5996, 0.6982, 0.6464], ["Al", 0.5155, 0.5173, 0.671], ["O", 0.9503, 0.3937, 0.7333], ["O", 0.2111, 0.114, 0.7914], ["O", 0.2313, 0.6341, 0.6582], ["Al", 0.8642, 0.8416, 0.5589], ["O", 0.9797, 0.0846, 0.638], ["O", 0.3373, 0.5943, 0.59], ["Al", 0.4253, 0.2932, 0.6341], ["Al", 0.5159, 0.9791, 0.7436], ["Al", 0.6439, 0.1804, 0.6091], ["Al", 0.7675, 0.5017, 0.684], ["O", 0.7238, 0.3544, 0.9557], ["O", 0.5014, 0.9826, 0.5098], ["Al", 0.6576, 0.8844, 0.6142], ["O", 0.698, 0.1556, 0.4986], ["Al", 0.7731, 0.7534, 0.9504], ["Al", 0.4193, 0.8968, 0.9406], ["O", 0.6183, 0.753, 0.5947], ["O", 0.3638, 0.8086, 0.6078], ["O", 0.1006, 0.4113, 0.6649], ["O", 0.4846, 0.2757, 0.9539], ["O", 0.6439, 0.6901, 0.9632], ["Al", 0.1946, 0.6478, 0.8334], ["O", 0.3131, 0.0319, 0.8453], ["O", 0.6989, 0.2926, 0.5814], ["O", 0.5154, 0.4542, 0.7179], ["Al", 0.8502, 0.0188, 0.6351], ["Al", 0.201, 0.6247, 0.7123], ["O", 0.743, 0.3774, 0.655], ["O", 0.2952, 0.0289, 0.6364], ["Al", 0.5984, 0.6054, 0.922], ["O", 0.1536, 0.2048, 0.6319], ["O", 0.3273, 0.9329, 0.4671], ["N", 0.3686, 0.4557, 0.7873], ["O", 0.4659, 0.6313, 0.8978], ["O", 0.6829, 0.8338, 0.8127], ["Al", 0.0356, 0.6238, 0.5478], ["O", 0.7398, 0.4903, 0.7363], ["Al", 0.3454, 0.7299, 0.6551], ["O", 0.8248, 0.1917, 0.7098], ["O", 0.5811, 0.3993, 0.7996], ["O", 0.3282, 0.3078, 0.6714], ["Al", 0.7875, 0.831, 0.6908], ["O", 0.356, 0.2329, 0.5893], ["Al", 0.7721, 0.1964, 0.5447], ["O", 0.5699, 0.3115, 0.8877], ["Al", 0.4066, 0.6032, 0.7802], ["O", 0.8732, 0.7863, 0.8243], ["O", 0.637, 0.1879, 0.8203], ["O", 0.7604, 0.1399, 0.6366], ["Al", 0.2038, 0.5558, 0.6083], ["Al", 0.5268, 0.0655, 0.6725], ["O", 0.9523, 0.9322, 0.5319], ["Al", 0.9532, 0.6758, 0.7178], ["O", 0.658, 0.5708, 0.6615], ["Al", 0.845, 0.0689, 0.8902], ["O", 0.8302, 0.3138, 0.5149], ["O", 0.3858, 0.8503, 0.8891], ["O", 0.1676, 0.314, 0.7559], ["Al", 0.9336, 0.0476, 0.7993], ["O", 0.7573, 0.757, 0.5306], ["Al", 0.5933, 0.3644, 0.9374], ["O", 0.5275, 0.9692, 0.6265], ["O", 0.4132, 0.0321, 0.706], ["O", 0.3204, 0.6645, 0.7412], ["Al", 0.2642, 0.168, 0.8422], ["O", 0.1293, 0.1683, 0.8688], ["Al", 0.5706, 0.1079, 0.5209], ["Al", 0.5, 0.1692, 0.8009], ["O", 0.8291, 0.3109, 0.7823], ["Al", 0.8123, 0.8476, 0.777], ["O", 0.6359, 0.5291, 0.5789], ["N", 0.4672, 0.6537, 0.6611], ["O", 0.0295, 0.763, 0.8922], ["O", 0.3079, 0.1967, 0.9046], ["Al", 0.2091, 0.3324, 0.6463], ["N", 0.7962, 0.9175, 0.6007], ["O", 0.7696, 0.3436, 0.861], ["O", 0.3816, 0.409, 0.8874], ["Al", 0.3594, 0.3786, 0.8354], ["O", 0.1384, 0.6666, 0.9831], ["O", 0.3319, 0.0104, 0.5632], ["Al", 0.2486, 0.1179, 0.5934], ["Al", 0.7773, 0.858, 0.8568], ["Al", 0.8059, 0.4953, 0.865], ["O", 0.9563, 0.5214, 0.5197], ["O", 0.5303, 0.491, 0.9464], ["N", 0.0388, 0.942, 0.8027], ["O", 0.1688, 0.5157, 0.8217], ["O", 0.0835, 0.7203, 0.8103], ["Al", 0.6591, 0.957, 0.9148], ["O", 0.927, 0.5932, 0.7648], ["O", 0.8323, 0.9685, 0.6872], ["Al", 0.3907, 0.9496, 0.6079], ["Al", 0.2144, 0.435, 0.781], ["Al", 0.9386, 0.6626, 0.6312], ["O", 0.7691, 0.5125, 0.8108], ["Al", 0.6403, 0.6636, 0.5507], ["O", 0.1146, 0.3389, 0.9122], ["Al", 0.4299, 0.2663, 0.8999], ["Al", 0.1329, 0.1715, 0.752], ["O", 0.4167, 0.2366, 0.8401], ["O", 0.4907, 0.6479, 0.5473], ["O", 0.9403, 0.2961, 0.6341], ["Al", 0.34, 0.8109, 0.7439], ["O", 0.8906, 0.4398, 0.9067], ["O", 0.1577, 0.5393, 0.5527], ["O", 0.5307, 0.1922, 0.6425], ["O", 0.2871, 0.5416, 0.9519], ["Al", 0.1702, 0.2028, 0.9204], ["O", 0.906, 0.1484, 0.5613], ["O", 0.1681, 0.0637, 0.7067], ["O", 0.6669, 0.8161, 0.6631], ["O", 0.2255, 0.8722, 0.7704], ["O", 0.24, 0.6711, 0.8863], ["O", 0.8628, 0.4549, 0.59], ["Al", 0.0763, 0.8225, 0.7671], ["Al", 0.015, 0.4264, 0.9327], ["Al", 0.0125, 0.0607, 0.5359], ["O", 0.9327, 0.8028, 0.7492], ["O", 0.3426, 0.6792, 0.8216], ["O", 0.5571, 0.6281, 0.7802], ["Al", 0.2793, 0.9496, 0.8863], ["Al", 0.6799, 0.0474, 0.8122], ["O", 0.1142, 0.106, 0.5716], ["O", 0.8458, 0.8404, 0.9844], ["O", 0.4597, 0.2363, 0.7581], ["O", 0.4744, 0.2078, 0.5152], ["O", 0.039, 0.3325, 0.5629], ["Al", 0.0807, 0.1311, 0.6712], ["N", 0.48, 0.8388, 0.7549], ["Al", 0.0228, 0.8699, 0.8561], ["O", 0.9425, 0.7199, 0.5792], ["O", 0.8862, 0.6665, 0.9472], ["O", 0.0959, 0.7165, 0.7234], ["Al", 0.763, 0.0577, 0.7225]]}, "definitions": "The barrier for holes is the channel's valence edge less the insulator's, and that for electrons is the insulator's conduction edge less the channel's. By our own rule, the glass's valence edge passes over one filled level for every 20 anions, which in oxides usually puts it 0.2 to 0.7 eV under the highest, and with nitrogen can put it further. Its conduction edge passes over up to as many empty levels that are spread over fewer than ten atoms.", "run_times": ["r²SCAN and HSE06 on the channel's crystal in our DFT code (8 atoms): 64 s on 16 vCPUs (AMD EPYC).", "melt, quench and vibrations of the glass with PET-MAD, 6 runs (124 atoms): 1,336 to 3,092 s each on 4 vCPUs (AMD EPYC, Intel Xeon).", "r²SCAN relaxation of the glass in our DFT code, 6 runs (124 atoms): 96 to 401 s each on 16 vCPUs (AMD EPYC, Intel Xeon).", "levels of the glass in our DFT code, once with HSE06 and twice with dielectric-dependent PBE0, 6 runs (124 atoms): 102 to 258 s each on 16 vCPUs (AMD EPYC, Intel Xeon).", "melt and quench of the insulator on the channel with PET-MAD, 10 runs (289 atoms): 699 to 4,412 s each on 16 vCPUs (AMD EPYC, Intel Xeon).", "r²SCAN relaxation of the stack in our DFT code, 10 runs (289 atoms): 236 to 620 s each on 16 vCPUs (AMD EPYC, Intel Xeon)."]}